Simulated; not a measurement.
{"formula": "FeSbO4", "space_group": "I-4m2", "property": "effective masses", "method": {"name": "r²SCAN+U without spin–orbit coupling or phonons, as the bare bands' conductivity masses, averaged over each edge's carriers at 300 K", "program": "The DFT code and BoltzTraP2 26.3.1"}, "notes": ["A carrier's mass is the harmonic mean over directions.", "The distance to the next band is the least at one k-point, among the states within 0.1 eV of the edge.", "The masses are averaged over magnetic domains.", "The moments are held in their order, which a real crystal may have lost at 300 K. Another order, even of nearly the same energy, can halve or double a heavy mass.", "These masses can depend strongly on the U, and with the same U two codes differed by a quarter in one of our tests. Real carriers in such a crystal may hop as small polarons, which are left out.", "The remaining notes are on the crystal's structure and ground state.", "In our tests on oxides, the gap in r²SCAN with a U missed measured ones by 0.5 eV on average, and was about as often too wide as too narrow.", "r²SCAN+U can choose the wrong magnetic order, or give one to a crystal that really has none."], "caution": "Some of these results are doubtful; see the notes after them.", "values": {"electron_mass_mₑ": 0.58, "electron_masses_by_direction_mₑ": {"in the ab plane": 0.52, "along c": 0.73}, "electron_density_of_states_mass_mₑ": 0.53, "effective_density_of_conduction_states_at_300_K_per_cm3": 9.6e+18, "distance_to_the_next_conduction_band_of_its_spin_eV": 0.19, "hole_mass_mₑ": 5.9, "hole_masses_by_direction_mₑ": {"in the ab plane": 5.8, "along c": 6.2}, "hole_density_of_states_mass_mₑ": 15, "effective_density_of_valence_states_at_300_K_per_cm3": 1.5e+21, "distance_to_the_next_valence_band_of_its_spin_eV": 0.03}, "structure": {"cell": {"a": 3.884, "c": 9.873}, "sites": [["Fe", "2a", 0, 0, 0], ["Sb", "2c", 0, 0.5, 0.25], ["O", "4e", 0, 0, 0.2108], ["O", "4f", 0, 0.5, 0.0517]], "relaxed_in": "r²SCAN+U (U = 2.5 eV on Fe)", "starting_structure": "a calculated one from the Alexandria database"}, "ground_state": {"method": "r²SCAN+U", "program": "dft", "energy_above_hull_meV_per_atom": 48, "magnetic_order": "antiferromagnetic"}, "notes_on_the_results": {"notes": ["The magnetic cell is twice as large as the crystal's primitive cell. That folds the bands, so the next band can be the same one, brought from another wavevector.", "The remaining notes are on the crystal's structure and ground state.", "The crystal lies 48 meV per atom above another structure of this formula, one from the Materials Project in space group I4_1md."], "on_the_method": {"known_error": "We have no test on magnets or on bands as narrow as its holes', whose masses depend strongly on the functional and the U, and whose real carriers often hop as small polarons."}}, "run_times": {"this_property": ["r²SCAN+U single point with band energies, 6 runs (12 atoms, 300 k-points, spin-polarised): from 10 s (bands at 29 k-points) to 42 s (bands at 320 k-points) on 16 vCPUs (AMD EPYC), summing to 2.7 min.", "BoltzTraP2, band interpolation and Boltzmann transport (12 atoms, 16 bands, 610 irreducible k-points): 55 s on 4 vCPUs (AMD EPYC).", "Together these used 47 vCPU-minutes."]}}